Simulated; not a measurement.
{"material": "amorphous SiO₂/largely crystalline HfO₂ with an oxide layer of 75% Sr and 25% Ge", "family": "dipole layers between amorphous silica and largely crystalline hafnia", "design": {"dopant": "Ge", "codopant": "Sr", "share": 75}, "added_cations_1e14_per_cm2": {"Ge": 1.81, "Sr": 5.44}, "method": "Learned potentials made this structure. NEP89 quenched the two films, and PET-MAD relaxed them, and then, with every mass set to 25 u, melted the middle of the stack at 5000 K, held it at 3200 K for 4.5 ps, cooled it to 1400 K in 9 ps and then to 100 K, and relaxed it. r²SCAN at 500 eV (PAW, Γ point, dipole correction) then relaxed it for up to 12 steps, towards 0.12 eV/Å. Atoms tagged 0 stayed where the potentials put them, and those tagged 2 moved as one body. The undoped stacks' and crystalline oxides' values were calculated beforehand in the DFT code, with the same PAW files. A threshold shift is the vacuum step of a blank, which is the same stack with a layer of HfO₂, less this stack's.", "check_against_measurements": "This method missed its check: for six elements, differences between mean shifts were 0.32 V off, where 0.25 was allowed and predicting no change gives 0.44. That supports a large change's direction, and not its size. The other quantities are unchecked. No measured shift was compared for Ge. Measured with Sr alone, in other stacks: the most negative of five caps of unknown dose (Kirsch et al., Applied Physics Letters, 2008), whose shifts were 0.25 to 0.6 V in size (Sivasubramani et al., VLSI Symposium 2007).", "limits": "There is no silicon channel, gate metal or fixed charge, and the layer was put at the interface by hand. The potentials have no explicit long-range electrostatics. PET-MAD's energies favour large dipoles more than r²SCAN's do, so it probably exaggerates differences between layers. The slab's free faces can set its gap. The melt's height is fixed by an assumed volume for each oxide, which the added thickness mostly repeats.", "note": "This is one small glass. Its step scatters from glass to glass by 0.6 to 1.2 V, depending on the layer, so only the mean of many is a prediction. A state's shares are as the DFT code divides it among the atoms, and another division would give other shares.", "zero_of_the_shifts": "The blank only adds HfO₂ to HfO₂, which should shift nothing, yet its vacuum step lies 0.26 ± 0.05 V from that of the stack with no layer, for an unknown cause. So the zero of these shifts is unsure by about that much, and those from the blank were mostly more negative than the measured ones.", "threshold_shift_of_all_cells_V": {"mean": -0.923, "standard_error": 0.083, "cells": 128, "mean_from_the_stack_with_no_layer": -0.659}, "r2SCAN": {"vacuum_step_hafnia_less_silica_eV": -0.11, "slab_gap_eV": 3.392, "highest_filled_state_shares": {"O": 0.96, "Si": 0.0, "Hf": 0.04, "Sr": 0.0, "Ge": 0.0}, "lowest_empty_state_shares": {"O": 0.63, "Si": 0.04, "Hf": 0.09, "Sr": 0.13, "Ge": 0.12}, "threshold_shift_V": -1.534, "largest_force_left_eV_per_angstrom": 0.075, "dopants": {"Ge": {"effective_coordination_number": 3.94, "oxygen_bond_angstrom": 1.772, "share_of_its_oxygens_on_Si": 0.14, "share_of_its_oxygens_on_Hf": 0.57}, "Sr": {"effective_coordination_number": 5.39, "oxygen_bond_angstrom": 2.549, "share_of_its_oxygens_on_Si": 0.19, "share_of_its_oxygens_on_Hf": 0.71}}, "Si_O_Si_bridges": 47, "oxygens_on_one_Si": 3, "O_O_bonds": 0}, "structure_from_the_learned_potentials": {"cell_angstrom": [10.5, 10.5, 29.0], "elements": "O Si Si O O Si Si O O Si O O Si O O O O O Si O O O O O O O O O Si O O Si O O O Si Si O O O Si O O O Si O O Si O O Si Si Si O Si O O O O Si O O Si Si Si O Si Si O O O O O O Hf O Hf Hf O O O O Hf Hf O Hf O O O O O O Hf Hf O O Hf Hf O O Hf O O Hf Hf O O O O Hf Hf O O Hf O O Hf O O O O O Hf O O Hf O Hf O Hf O O O O Hf O O O Hf O O O O Hf O O O Sr O Sr Ge O Sr O O Ge O O Sr Sr Sr O", "tags": "011101000001011010001111010101010000000011110111101000111001010111011001112211222121221112221211221122122221111211211122121212111222221211221121111111111111111111", "positions_angstrom": [[0.079, 10.281, 7.621], [8.038, 3.12, 11.613], [7.171, 5.649, 10.59], [0.726, 3.711, 9.761], [1.404, 2.57, 7.417], [6.719, 3.184, 9.064], [5.028, 10.358, 6.985], [2.867, 2.865, 5.307], [10.083, 4.404, 7.64], [9.795, 4.608, 6.029], [2.537, 8.238, 8.389], [7.936, 2.697, 10.027], [1.362, 2.436, 5.795], [0.275, 10.365, 12.254], [4.236, 0.287, 10.798], [9.0, 10.304, 5.462], [8.964, 8.674, 11.684], [5.268, 10.115, 8.564], [1.043, 3.939, 8.217], [8.203, 4.44, 5.678], [8.557, 9.23, 9.113], [7.691, 7.074, 10.094], [1.298, 2.006, 11.613], [0.554, 8.906, 10.034], [4.459, 1.349, 6.681], [0.95, 7.779, 12.364], [0.972, 0.906, 5.405], [4.615, 8.137, 10.16], [0.024, 10.211, 5.983], [1.835, 4.628, 11.911], [4.045, 9.175, 6.452], [4.323, 1.96, 10.8], [6.815, 3.069, 7.461], [0.403, 8.743, 5.462], [2.076, 5.134, 7.822], [9.358, 0.05, 8.673], [3.682, 5.298, 8.044], [0.218, 3.483, 5.268], [10.279, 6.094, 5.579], [7.656, 1.917, 5.342], [4.445, 6.646, 10.714], [0.727, 0.054, 16.28], [8.187, 4.788, 11.513], [3.124, 2.872, 10.139], [0.621, 7.326, 6.202], [4.01, 5.555, 9.612], [4.231, 2.267, 12.368], [5.159, 9.656, 10.083], [6.615, 9.522, 10.841], [2.228, 7.192, 5.991], [0.077, 8.872, 11.59], [4.264, 2.882, 6.153], [7.805, 0.562, 6.207], [8.265, 0.832, 7.752], [10.381, 1.25, 11.442], [5.497, 2.359, 9.75], [6.654, 4.797, 9.327], [6.435, 10.212, 6.203], [4.238, 3.925, 7.41], [1.804, 6.349, 11.957], [4.31, 6.599, 7.29], [1.419, 6.541, 10.25], [3.308, 7.849, 7.0], [1.795, 3.378, 10.903], [1.164, 7.697, 9.105], [9.915, 0.866, 9.954], [7.058, 3.302, 5.89], [7.925, 8.624, 10.444], [5.801, 6.033, 11.444], [5.545, 3.432, 5.273], [0.199, 7.421, 7.787], [9.288, 2.202, 12.14], [4.334, 0.647, 15.168], [9.237, 7.145, 20.051], [4.26, 3.769, 22.206], [0.378, 3.771, 23.68], [0.378, 10.242, 18.282], [10.351, 7.186, 17.112], [5.675, 5.524, 21.723], [3.146, 5.518, 21.918], [2.82, 0.267, 23.728], [6.589, 7.444, 19.143], [6.924, 2.018, 23.306], [8.679, 5.388, 19.077], [8.397, 5.519, 21.918], [6.924, 9.017, 23.306], [1.688, 6.18, 16.266], [1.603, 1.248, 18.904], [4.612, 5.624, 17.705], [8.069, 7.267, 23.73], [5.629, 3.772, 23.678], [5.673, 2.021, 21.721], [8.29, 4.187, 15.9], [1.675, 9.016, 23.308], [4.408, 2.432, 17.836], [9.437, 3.744, 20.09], [1.674, 5.517, 23.308], [4.261, 7.269, 22.207], [3.032, 8.642, 14.862], [6.718, 10.137, 19.204], [1.674, 2.018, 23.306], [0.379, 0.271, 23.679], [9.752, 1.461, 17.876], [9.512, 3.768, 22.206], [9.511, 7.27, 22.206], [0.378, 7.273, 23.682], [0.424, 2.022, 21.722], [9.482, 10.424, 19.972], [9.103, 8.842, 17.728], [5.34, 5.609, 19.612], [4.595, 3.979, 16.659], [3.147, 9.018, 21.918], [0.156, 7.992, 15.277], [1.318, 4.348, 15.02], [8.07, 0.267, 23.729], [1.997, 3.738, 19.455], [5.03, 9.107, 19.377], [4.406, 3.874, 20.146], [2.819, 7.265, 23.731], [3.146, 2.02, 21.917], [0.101, 5.451, 18.327], [8.396, 9.019, 21.918], [10.325, 1.723, 15.886], [2.82, 3.768, 23.732], [0.972, 2.459, 14.353], [9.51, 0.269, 22.205], [4.114, 0.283, 20.044], [3.312, 2.182, 19.483], [8.421, 2.184, 15.318], [4.26, 0.269, 22.205], [5.628, 0.273, 23.679], [0.425, 5.523, 21.724], [8.396, 2.02, 21.916], [5.628, 7.272, 23.682], [8.258, 8.878, 19.514], [0.425, 9.022, 21.722], [6.246, 4.384, 15.569], [8.771, 3.683, 17.681], [6.925, 5.517, 23.308], [5.675, 9.022, 21.723], [4.149, 7.307, 20.078], [0.917, 3.276, 16.726], [8.07, 3.767, 23.73], [0.304, 3.144, 18.658], [3.427, 6.676, 11.948], [4.523, 9.027, 17.418], [8.445, 6.168, 17.046], [4.962, 4.373, 13.239], [1.068, 8.293, 18.286], [1.807, 6.294, 19.748], [4.442, 9.499, 15.695], [6.839, 2.859, 12.615], [2.51, 0.786, 13.621], [1.826, 6.092, 13.727], [5.967, 8.987, 15.021], [1.76, 7.408, 14.966], [9.856, 4.798, 14.912], [3.398, 4.025, 15.125], [6.397, 7.282, 16.644], [7.548, 2.016, 19.409], [6.6, 0.884, 14.1], [6.894, 4.519, 19.197]]}, "structure_after_r2SCAN": {"cell_angstrom": [10.5, 10.5, 29.0], "elements": "O Si Si O O Si Si O O Si O O Si O O O O O Si O O O O O O O O O Si O O Si O O O Si Si O O O Si O O O Si O O Si O O Si Si Si O Si O O O O Si O O Si Si Si O Si Si O O O O O O Hf O Hf Hf O O O O Hf Hf O Hf O O O O O O Hf Hf O O Hf Hf O O Hf O O Hf Hf O O O O Hf Hf O O Hf O O Hf O O O O O Hf O O Hf O Hf O Hf O O O O Hf O O O Hf O O O O Hf O O O Sr O Sr Ge O Sr O O Ge O O Sr Sr Sr O", "tags": "011101000001011010001111010101010000000011110111101000111001010111011001112211222121221112221211221122122221111211211122121212111222221211221121111111111111111111", "positions_angstrom": [[0.079, 10.281, 7.621], [8.003, 3.116, 11.602], [7.17, 5.639, 10.579], [0.724, 3.718, 9.756], [1.404, 2.57, 7.417], [6.701, 3.177, 9.066], [5.028, 10.358, 6.985], [2.867, 2.865, 5.307], [10.083, 4.404, 7.64], [9.795, 4.608, 6.029], [2.537, 8.238, 8.389], [7.921, 2.685, 10.013], [1.362, 2.436, 5.795], [0.238, 10.38, 12.24], [4.244, 0.271, 10.794], [9.0, 10.304, 5.462], [8.976, 8.639, 11.657], [5.268, 10.115, 8.564], [1.043, 3.939, 8.217], [8.203, 4.44, 5.678], [8.566, 9.221, 9.096], [7.691, 7.057, 10.062], [1.267, 2.021, 11.612], [0.556, 8.93, 10.014], [4.459, 1.349, 6.681], [0.989, 7.824, 12.332], [0.972, 0.906, 5.405], [4.623, 8.126, 10.135], [0.024, 10.211, 5.983], [1.88, 4.638, 11.876], [4.045, 9.175, 6.452], [4.3, 1.942, 10.791], [6.815, 3.069, 7.461], [0.403, 8.743, 5.462], [2.076, 5.134, 7.822], [9.358, 0.05, 8.673], [3.682, 5.298, 8.044], [0.218, 3.483, 5.268], [10.279, 6.094, 5.579], [7.656, 1.917, 5.342], [4.452, 6.644, 10.709], [0.666, 0.153, 16.209], [8.194, 4.779, 11.491], [3.096, 2.825, 10.1], [0.621, 7.326, 6.202], [4.005, 5.549, 9.61], [4.162, 2.268, 12.35], [5.167, 9.644, 10.082], [6.628, 9.502, 10.817], [2.228, 7.192, 5.991], [0.08, 8.887, 11.574], [4.264, 2.882, 6.153], [7.805, 0.562, 6.207], [8.265, 0.832, 7.752], [10.355, 1.266, 11.438], [5.475, 2.354, 9.738], [6.643, 4.789, 9.317], [6.435, 10.212, 6.203], [4.238, 3.925, 7.41], [1.809, 6.365, 11.948], [4.31, 6.599, 7.29], [1.405, 6.548, 10.241], [3.308, 7.849, 7.0], [1.798, 3.372, 10.894], [1.16, 7.707, 9.106], [9.907, 0.88, 9.942], [7.058, 3.302, 5.89], [7.933, 8.602, 10.423], [5.805, 6.026, 11.432], [5.545, 3.432, 5.273], [0.199, 7.421, 7.787], [9.244, 2.193, 12.133], [4.27, 0.7, 15.167], [9.162, 7.241, 19.988], [4.21, 3.86, 22.142], [0.328, 3.863, 23.617], [0.313, 10.324, 18.228], [10.288, 7.284, 17.064], [5.625, 5.615, 21.66], [3.096, 5.61, 21.854], [2.77, 0.358, 23.665], [6.511, 7.556, 19.099], [6.874, 2.109, 23.243], [8.646, 5.477, 19.035], [8.347, 5.61, 21.855], [6.874, 9.108, 23.243], [1.627, 6.252, 16.225], [1.536, 1.328, 18.852], [4.517, 5.713, 17.662], [8.019, 7.358, 23.667], [5.579, 3.863, 23.615], [5.623, 2.113, 21.657], [8.224, 4.312, 15.875], [1.625, 9.107, 23.244], [4.346, 2.502, 17.785], [9.373, 3.829, 20.03], [1.624, 5.609, 23.245], [4.211, 7.36, 22.144], [2.964, 8.695, 14.798], [6.654, 10.234, 19.137], [1.624, 2.109, 23.243], [0.329, 0.362, 23.616], [9.667, 1.524, 17.824], [9.462, 3.86, 22.143], [9.461, 7.361, 22.143], [0.328, 7.364, 23.619], [0.374, 2.114, 21.659], [9.425, 10.518, 19.914], [9.051, 8.935, 17.682], [5.289, 5.699, 19.56], [4.529, 4.064, 16.636], [3.097, 9.109, 21.855], [0.093, 8.056, 15.198], [1.244, 4.401, 14.999], [8.02, 0.358, 23.666], [1.943, 3.822, 19.382], [4.974, 9.194, 19.335], [4.364, 3.96, 20.077], [2.769, 7.356, 23.667], [3.096, 2.111, 21.854], [0.044, 5.565, 18.268], [8.346, 9.11, 21.855], [10.233, 1.812, 15.857], [2.77, 3.859, 23.668], [0.877, 2.537, 14.307], [9.46, 0.36, 22.142], [4.055, 0.374, 19.981], [3.255, 2.265, 19.438], [8.331, 2.299, 15.29], [4.21, 0.36, 22.142], [5.578, 0.364, 23.616], [0.376, 5.614, 21.66], [8.347, 2.111, 21.853], [5.578, 7.363, 23.618], [8.194, 8.98, 19.47], [0.375, 9.113, 21.659], [6.171, 4.477, 15.53], [8.77, 3.77, 17.618], [6.875, 5.609, 23.244], [5.625, 9.113, 21.66], [4.092, 7.391, 20.021], [0.858, 3.347, 16.692], [8.02, 3.859, 23.667], [0.246, 3.189, 18.627], [3.434, 6.689, 11.937], [4.451, 9.08, 17.374], [8.38, 6.257, 16.989], [4.877, 4.38, 13.224], [1.017, 8.39, 18.214], [1.781, 6.36, 19.674], [4.366, 9.541, 15.66], [6.773, 2.87, 12.565], [2.414, 0.822, 13.703], [1.78, 6.119, 13.688], [5.88, 9.024, 14.967], [1.694, 7.459, 14.912], [9.79, 4.874, 14.86], [3.33, 4.085, 15.1], [6.316, 7.343, 16.624], [7.443, 2.113, 19.386], [6.543, 0.96, 14.185], [6.836, 4.638, 19.054]]}, "run_times": ["melt and quench of 2 cells with the learned potential PET-MAD, 64 runs (162 atoms): 2,434 to 6,188 s each on 4 vCPUs (AMD EPYC, Intel Xeon).", "r²SCAN relaxation, 128 runs (162 atoms): 106 to 1,242 s each on 16 vCPUs (AMD EPYC, Intel Xeon).", "HSE06 single point, 4 runs (162 atoms): 413 to 866 s each on 16 vCPUs (AMD EPYC, Intel Xeon)."]}